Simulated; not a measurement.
{"formula": "Cu3Mn2F12·12H2O", "space_group": "P-1", "property": "surface energy and band edges", "of": {"face": "(0 1 0)", "terminations": ["H, with H at 0.46 Å, FH3O2 (out of F2H3O2) at 0.72 Å and H at 1.55 Å beneath it as cut", "F (out of F2H3O2), with H at 0.36 Å, H2O at 1.22 Å, F at 1.38 Å, F at 1.66 Å, O at 1.89 Å, CuMnH2 at 1.99 Å, O at 2.10 Å, F at 2.33 Å, F at 2.61 Å, H2O at 2.77 Å, H at 3.29 Å, H at 3.62 Å, H at 3.75 Å, F2H3O2 at 4.01 Å and F2H2O at 4.96 Å beneath it as cut"]}, "method": {"name": "r²SCAN+U (U = 1.7 eV on Mn) on a slab", "program": "dft"}, "notes": ["The cut isn't flat, but goes round some atoms.", "The slab's two sides differ, so its energy and stress are their means, and any pair of numbers is in the order of the terminations.", "With a U, the d or f electrons at a face may have several states, and no other was sought.", "The slab is bare and stoichiometric. A learned potential (PET-OMat) chose its cut.", "The remaining notes are on the crystal's structure and ground state.", "r²SCAN+U can choose the wrong magnetic order, or give one to a crystal that really has none."], "caution": "Some of these results are doubtful; see the notes after them.", "structure": {"cell": {"a": 7.455, "b": 7.535, "c": 8.091, "alpha": 89.66, "beta": 88.44, "gamma": 86.76}, "sites": [["Cu", "1a", 0, 0, 0], ["Cu", "1e", 0.5, 0.5, 0], ["Cu", "1f", 0.5, 0, 0.5], ["Mn", "1d", 0.5, 0, 0], ["Mn", "1g", 0, 0.5, 0.5], ["O", "2i", 0.0341, 0.2321, 0.1033], ["O", "2i", 0.0749, 0.0995, 0.7856], ["O", "2i", 0.2481, 0.966, 0.4496], ["O", "2i", 0.2561, 0.5142, 0.9071], ["O", "2i", 0.425, 0.5964, 0.2144], ["O", "2i", 0.4815, 0.2431, 0.4144], ["H", "2i", 0.0168, 0.2153, 0.7585], ["H", "2i", 0.022, 0.2261, 0.2272], ["H", "2i", 0.1571, 0.2657, 0.0802], ["H", "2i", 0.2067, 0.1098, 0.7755], ["H", "2i", 0.1649, 0.0712, 0.4392], ["H", "2i", 0.1801, 0.8796, 0.5126], ["H", "2i", 0.1677, 0.6118, 0.9316], ["H", "2i", 0.2573, 0.499, 0.7868], ["H", "2i", 0.2957, 0.6013, 0.2433], ["H", "2i", 0.3968, 0.3269, 0.4724], ["H", "2i", 0.4506, 0.2452, 0.2968], ["H", "2i", 0.4687, 0.7168, 0.2278], ["F", "2i", 0.0039, 0.235, 0.4128], ["F", "2i", 0.0873, 0.582, 0.2941], ["F", "2i", 0.2305, 0.4553, 0.5755], ["F", "2i", 0.2834, 0.902, 0.0274], ["F", "2i", 0.4029, 0.2217, 0.1009], ["F", "2i", 0.4218, 0.1033, 0.7707]], "relaxed_in": "r²SCAN+U (U = 1.7 eV on Mn)", "starting_structure": "a measured one from the Crystallography Open Database", "slab": {"atoms": 159, "thickness_A": 22.6, "surface_cell": {"a": 7.45, "b": 8.09, "gamma": 91.6}}}, "values": {"mean_surface_energy_J_per_m2": null, "ionisation_energy_eV": null, "electron_affinity_eV": null}, "ground_state": {"method": "r²SCAN+U", "program": "dft", "energy_above_hull_meV_per_atom": 0, "magnetic_order": "ferrimagnetic", "kind_of_order_is_decided_in_this_method": false}, "notes_on_the_results": {"notes": ["As cut, the slab has an electric field inside, from a polar cut or from charge that passes between its sides, and it wasn't relaxed. Another termination of this face needn't have one. Such a field tilts a slab's levels, and makes its energy depend on its thickness. So its figures are unreliable, and none is given as a value.", "The cut breaks 1.7 Cu–F (2.39 Å) bonds per nm², besides 5.0 H–F (1.51 to 1.73 Å) contacts and 5.0 H···F (1.69 to 1.75 Å) and 1.7 H···O (1.88 Å) hydrogen bonds, for the two new faces together.", "The remaining notes are on the crystal's structure and ground state.", "The magnetic order is undecided, since the lowest states are too close to rank with confidence.", "The gap depends on the order: in r²SCAN+U and on the same k-points, another state, with opposed spins and no net moment, has a gap that is 0.10 eV wider.", "The crystal has moments on Cu, which has no U, and in our tests on such compounds the gap in r²SCAN+U was typically a third of HSE06's."], "on_the_method": {"known_error": "None applies, since it gives no value."}}, "run_times": {"this_property": ["The learned potential PET-OMat, first guess at the structure, which DFT may not use (53 atoms): 20 s on 4 vCPUs (AMD EPYC).", "The learned potential PET-OMat, screening and relaxations of candidate slabs, 8 runs: from 10 s (at most 96 atoms) to 20 min (at most 200 atoms, 12 faces) on 16 vCPUs (AMD EPYC), summing to 40 min.", "r²SCAN+U single point, 34 runs (spin-polarised): from 25 s (53 atoms, 3×3×3 k-mesh) to 42 min (159 atoms, 64 k-points, cell with vacuum) on 16 vCPUs, summing to 4.6 h.", "r²SCAN+U relaxation in a fixed cell, 15 runs (spin-polarised): from 39 s (53 atoms, 30 k-points, 7 steps) to 24 min (159 atoms, 25 k-points, cell with vacuum, 10 steps) on 16 vCPUs, summing to 94 min.", "r²SCAN+U relaxation in a fixed cell (53 atoms, 576 k-points, spin-polarised, 7 steps): 10 min on 32 vCPUs (Intel Xeon).", "r²SCAN+U single point with band energies, 4 runs (spin-polarised): from 13 s (53 atoms, 16 k-points, bands at 1 k-point) to 9.8 min (159 atoms, 64 k-points, bands at 20 k-points, cell with vacuum) on 16 vCPUs (AMD EPYC), summing to 20 min.", "HSE06 single point with band energies (53 atoms, 16 k-points, bands at 1 k-point, spin-polarised): 1.9 min on 16 vCPUs (AMD EPYC).", "HSE06 single point, 2 runs (106 atoms, 6 k-points, spin-polarised, cell with vacuum): 82 to 86 min each on 32 vCPUs (Intel Xeon).", "Together these used 210 vCPU-hours.", "These runs were for 8 cuts of its faces together."]}}